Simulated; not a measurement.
{"formula": "V3O7(OH)", "space_group": "P2_1/m", "property": "effective masses", "method": {"name": "r²SCAN+rVV10 without spin–orbit coupling or phonons, as the bare bands' conductivity masses, averaged over each edge's carriers at 300 K", "program": "The DFT code and BoltzTraP2 26.3.1", "known_error": "We have no test on bands as narrow as its holes', whose masses depend strongly on the functional, and whose real carriers often hop as small polarons, while in our tests the electrons' masses of 12 semiconductors were 8% off HSE06's."}, "notes": ["A carrier's mass is the harmonic mean over directions.", "The distance to the next band is the least at one k-point, among the states within 0.1 eV of the edge.", "Coordinates of k are in the reciprocal axes of the conventional cell.", "The remaining notes are on the crystal's structure and ground state.", "In our tests on thirteen oxides of pentavalent V, the gap in r²SCAN was from 13% narrower than the measured one to 30% wider, and more often wider."], "structure": {"cell": {"a": 6.379, "b": 3.558, "c": 11.952, "beta": 104.4}, "sites": [["V", "2e", 0.1499, 0.25, 0.4197], ["V", "2e", 0.2589, 0.25, 0.6851], ["V", "2e", 0.3003, 0.25, 0.9634], ["O", "2e", 0.0938, 0.25, 0.8279], ["O", "2e", 0.171, 0.25, 0.0589], ["O", "2e", 0.279, 0.25, 0.3238], ["O", "2e", 0.3498, 0.25, 0.5578], ["O", "2e", 0.4709, 0.25, 0.789], ["O", "2e", 0.6133, 0.25, 0.0435], ["O", "2e", 0.8383, 0.25, 0.3252], ["O", "2e", 0.9314, 0.25, 0.5701], ["H", "2e", 0.9397, 0.25, 0.8237]], "relaxed_in": "r²SCAN+rVV10", "starting_structure": "a calculated one from the Open Quantum Materials Database"}, "values": {"electron_mass_mₑ": 2.8, "electron_masses_by_direction_mₑ": {"along b": 1.0, "at 2° from the normal to the bc plane": 18, "at 2° from c": 35}, "electron_mass_within_layers_mₑ": 1.9, "electron_density_of_states_mass_mₑ": 4.3, "effective_density_of_conduction_states_at_300_K_per_cm3": 2.2e+20, "conduction_bottom_at": "zone-boundary point k = (0.5, 0, 0)", "distance_to_the_next_conduction_band_eV": 0.09, "hole_mass_mₑ": 4.4, "hole_masses_by_direction_mₑ": {"along b": 3.0, "at 6° from the normal to the bc plane": 3.8, "at 6° from c": 11}, "hole_mass_within_layers_mₑ": 4.4, "hole_density_of_states_mass_mₑ": 7.3, "effective_density_of_valence_states_at_300_K_per_cm3": 4.9e+20, "valence_top_at": "near k = (0.5, 0.45, −0.48)", "distance_to_the_next_valence_band_eV": 0.0}, "ground_state": {"method": "r²SCAN+rVV10", "program": "dft", "energy_above_hull_meV_per_atom": 27, "magnetic_order": "none"}, "run_times": {"this_property": ["r²SCAN+rVV10 single point with band energies, 5 runs (24 atoms, 40 k-points): from 11 s (bands at 77 k-points) to 64 s (bands at 320 k-points) on 16 vCPUs (Intel Xeon), summing to 2.5 min.", "r²SCAN+rVV10 single point with band energies (24 atoms, 40 k-points, bands at 1 k-point): 17 s on 4 vCPUs (Intel Xeon).", "BoltzTraP2, band interpolation and Boltzmann transport (24 atoms, 8 bands, 399 irreducible k-points): 8 s on 4 vCPUs (Intel Xeon).", "Together these used 42 vCPU-minutes."]}}